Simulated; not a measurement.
{"formula": "SrAu3In3", "space_group": "Pmmn", "property": "electric field gradients and quadrupole couplings", "method": {"name": "r²SCAN", "program": "dft", "known_error": "These runs use's own PAW data, which differ from the ground state's."}, "notes": ["The gradients are for atoms at rest. Vzz is the tensor's principal value of largest size. A coupling is the size of eQVzz/h, for the isotope's tabulated quadrupole moment Q (Stone, IAEA, INDC(NDS)-0833, 2021). A site's number counts its element's sites in the structure's order.", "Spin–orbit coupling is left out, which can move the gradients at and beside Au and In. In our tests it moved some heavy elements' by next to nothing, and Bi's in Bi₂Se₃ by over half.", "At Sr, In1 and In2, a coarser mesh of k-points may change the gradient by up to a quarter, or by 0.04 × 10²¹ V/m² where it is small."], "caution": "Some of these results are doubtful; see the notes after them.", "structure": {"origin_choice": 2, "cell": {"a": 4.57, "b": 7.838, "c": 9.171}, "sites": [["Sr", "2a", 0.25, 0.25, 0.2275], ["Au", "2b", 0.25, 0.75, 0.4517], ["Au", "4e", 0.25, 0.0202, 0.91], ["In", "2b", 0.25, 0.75, 0.131], ["In", "4e", 0.25, 0.053, 0.6145]], "relaxed_in": "r²SCAN", "starting_structure": "a calculated one from the Materials Project"}, "values": {"sites": {"Sr": {"Vzz_1e21_V_per_m2": -1.37, "asymmetry": 0.35, "isotope": "87Sr", "quadrupole_coupling_size_MHz": 10.1, "highest_NQR_line_MHz": 1.67}, "Au1": {"Vzz_1e21_V_per_m2": 10.1, "asymmetry": 0.67, "Vzz_axis": "along c (towards a neighbouring In)", "isotope": "197Au", "quadrupole_coupling_size_MHz": 134, "highest_NQR_line_MHz": 71.8}, "Au2": {"Vzz_1e21_V_per_m2": 23.5, "asymmetry": 0.3, "Vzz_axis": "at 86° to its shortest bond (to In)", "isotope": "197Au", "quadrupole_coupling_size_MHz": 311, "highest_NQR_line_MHz": 158}, "In1": {"Vzz_1e21_V_per_m2": -3.09, "asymmetry": 0.14, "isotope": "115In", "quadrupole_coupling_size_MHz": 57.7, "highest_NQR_line_MHz": 9.6}, "In2": {"Vzz_1e21_V_per_m2": -5.11, "asymmetry": 0.27, "isotope": "115In", "quadrupole_coupling_size_MHz": 95.4, "highest_NQR_line_MHz": 15.8}}}, "ground_state": {"method": "r²SCAN", "program": "dft", "energy_above_hull_meV_per_atom": 0, "magnetic_order": "none"}, "notes_on_the_results": {"notes": ["At Au1, a coarser mesh of k-points changes the gradient by 9%.", "By Löwdin's projections in the DFT code, Au1's d orbitals hold 9.61 electrons, and dxy + dx²−y² − (dxz + dyz)/2 − dz² is −0.03, with z along the axis of Vzz; Au2's d orbitals hold 9.68 electrons, and dxy + dx²−y² − (dxz + dyz)/2 − dz² is −0.03, with z along the axis of Vzz. These counts move charge from anions to cations, so they compare only between sites with like neighbours, and to about 0.03 electron. A positive imbalance makes Vzz more positive, but uneven p orbitals, which aren't counted, often outweigh it.", "The gradient at Au1 and Au2 is less sure than the known error says. Those of linear gold(I) were 11 to 38% too small, and those of square-planar gold(III) up to 1.9 mm/s off, most of all where the measured one is near zero."]}, "run_times": {"this_property": ["r²SCAN single point with electric field gradients (14 atoms, 588 k-points): 63 s on 4 vCPUs (Intel Xeon).", "r²SCAN single point with electric field gradients on a coarser k-mesh as a check (14 atoms, 280 k-points): 43 s on 4 vCPUs (Intel Xeon).", "r²SCAN single point (14 atoms, 280 k-points): 14 s on 16 vCPUs (AMD EPYC).", "Together these used 11 vCPU-minutes."]}}